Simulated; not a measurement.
{"formula": "La2PdSn6", "space_group": "Amm2", "property": "Bader charges", "method": {"name": "r²SCAN, with Bader's analysis of the density", "program": "our DFT code", "known_error": "In our tests on over 100 crystals, our DFT code's and VASP's mean charges of an element differed by 0.01 e in the median, and by about 0.3 e at most, in perchlorates, where our DFT code's match a calculation with all the electrons."}, "notes": ["Sites are numbered by element in the order of the structure's list, and are given only where an element's atoms differ by 0.05 e or more.", "A Bader charge is not an oxidation state: in a salt it's usually smaller, and in an alloy it also counts how the atoms share the space.", "Our own script averages the atoms' charges, and gives any maximum of the density on a bond between two like atoms of a non-metal or metalloid to those atoms.", "Electrons between the atoms, as in an electride, count as an atom's unless the density has a maximum there.", "The values leave out spin–orbit coupling."], "caution": "The crystal's structure or ground state is in some doubt; see the notes after the results.", "values": {"mean_charges_e": {"La": 1.45, "Pd": -1.0, "Sn": -0.31}, "charges_of_unlike_sites_e": {"La1": 1.52, "La2": 1.37, "Sn1": 0.05, "Sn2": -0.24, "Sn3": 0.06, "Sn4": -0.25, "Sn5": -0.73, "Sn6": -0.79}, "mean_basin_volumes_Å3": {"La": 24.3, "Pd": 22.5, "Sn": 29.4}}, "structure": {"cell": {"a": 4.524, "b": 4.503, "c": 24.327}, "sites": [["La", "2a", 0, 0, 0], ["La", "2a", 0, 0, 0.3346], ["Pd", "2b", 0.5, 0, 0.5548], ["Sn", "2a", 0, 0, 0.6139], ["Sn", "2a", 0, 0, 0.7314], ["Sn", "2b", 0.5, 0, 0.114], ["Sn", "2b", 0.5, 0, 0.2319], ["Sn", "2b", 0.5, 0, 0.4479], ["Sn", "2b", 0.5, 0, 0.874]], "relaxed_in": "r²SCAN", "starting_structure": "a calculated one from the Alexandria database"}, "ground_state": {"method": "r²SCAN", "program": "our DFT code", "energy_above_hull_meV_per_atom": 27, "magnetic_order": "none"}, "notes_on_the_results": {"notes": ["The remaining notes are on the crystal's structure and ground state.", "The crystal lies 27 meV per atom above another structure of this formula, one built by analogy with a form of Dy₂PdGe₆, in space group Cmce."]}, "run_times": {"this_property": ["Our DFT code, r²SCAN single point with Bader charges (9 atoms, 432 k-points): 63 s on 4 vCPUs (AMD EPYC)."]}}